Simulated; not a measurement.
{"formula": "KSnSb", "space_group": "P6_3mc", "property": "second-order optical susceptibility", "method": {"name": "r²SCAN perturbation theory to third order, for the electrons at low frequency with the ions held, on the structure from r²SCAN+rVV10", "program": "The DFT code, with our own scripts for the figures over directions", "known_error": "The error of these figures isn't known, since our tests against measurement counted no such run."}, "notes": ["The response has local fields but no excitons, and keeps r²SCAN's own gap, which is about 0.6 eV on its k-mesh, though a mesh can miss the band edges.", "The values leave out spin–orbit coupling.", "The remaining notes are on the crystal's structure and ground state.", "Without spin–orbit coupling, a narrow gap in r²SCAN+rVV10 of a compound of Sb, Te, Hg or Tl can be too wide as well as too narrow.", "With spin–orbit coupling a gap in r²SCAN+rVV10 is usually too narrow, so it needn't be nearer the real one than the gap without."], "caution": "Some of these results are doubtful; see the notes after them.", "values": {"powder_d_pm_per_V": null, "largest_d_with_pump_and_harmonic_polarised_alike_pm_per_V": null}, "structure": {"cell": {"a": 4.381, "c": 12.975}, "sites": [["K", "2b", "1/3", "2/3", 0], ["Sn", "2a", 0, 0, 0.2009], ["Sb", "2b", "1/3", "2/3", 0.3106]], "relaxed_in": "r²SCAN+rVV10", "starting_structure": "a measured one from the Crystallography Open Database"}, "ground_state": {"method": "r²SCAN+rVV10", "program": "dft", "energy_above_hull_meV_per_atom": 0, "magnetic_order": "none"}, "notes_on_the_results": {"notes": ["This run failed a check, so its figures are only in these notes, as calculated, and aren't given as values. In r²SCAN+rVV10 the least direct gap is only 0.63 eV, under our limit of 0.7 eV, below which a response of third order depends strongly on the gap, and may not be converged.", "d = χ⁽²⁾/2 in pm/V, with x along a and z along c: d₃₃ = −126, d₃₁ = −9.81, and symmetry gives the rest.", "Kurtz and Perry's root mean square over orientations, as for a powder, is 57.0 pm/V. With the pump and its harmonic polarised alike, d reaches 126 pm/V, along c.", "The electrons' refractive index at low frequency is 3.379 for light polarised across c and 2.577 along it. Miller's ratio, the powder's d over the cube of the mean susceptibility of 8.83, is 0.083 pm/V. The run bounds its own numerical error at 0.55 pm/V in an entry of d."]}, "run_times": {"this_property": ["r²SCAN DFPT Raman tensors and χ⁽²⁾ with their ground state (6 atoms, 72 k-points, 400-point k-mesh for the density and further k-points of its own for the field's response): 5.2 min on 16 vCPUs (AMD EPYC)."]}}